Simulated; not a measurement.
{"formula": "Sr5Au2Bi", "space_group": "I4/mcm", "property": "orbital make-up of the electronic states", "method": {"name": "r²SCAN, with Löwdin's projections of the states", "program": "our DFT code", "known_error": "In our tests on 61 crystals, our DFT code and VASP agreed within 0.05 eV on a centre and 1 point on a share nine times in ten, but another choice of orbitals often changes a share by 10 to 60% of itself, and typically moves a centre by 0.1 eV, or by 0.3 for an early metal's d and 0.7 for a metal's p."}, "notes": ["Our DFT code projects the states on free atoms' orbitals, made orthogonal by Löwdin's method, and our own script averages over energy, so counts and shares are approximate.", "A shell's centre is the mean energy of the middle 80% of its filled states, over all its element's atoms, and its marks are the means around their 10% and 90% points. Its count includes its share of the bonds, so a formally empty shell has one too.", "Energies are from the Fermi level, and states are counted down to −12 eV, or −17 for Bi 6s and Bi 6p. A shell may have gaps between its marks, so its centre is a mean and needn't be a level. Weight in a distant band can pull a mark far out, and the centre too.", "Densities of states are of both spins, and are converged to about 5%, except beside narrow peaks and in dips. Those at the Fermi level are averaged over about 0.1 eV, so beside a steep edge they take in its tail.", "The rest of the states lies in shells that aren't named, such as most elements' outer s, or in no orbital, as between the atoms. Most metals' empty p shells aren't projected on, so their neighbours' counts and shares take in part of that weight.", "The empty d shell of Sr is projected on for the shares, and not for the counts.", "The d shell of Sr is wide enough to take in part of the neighbours' states, so its weight at the Fermi level can be too high.", "These states are calculated without spin–orbit coupling, which would split Au 5d and Bi 6p."], "caution": "The crystal's structure or ground state is in some doubt; see the notes after the results.", "structure": {"cell": {"a": 8.489, "c": 15.583}, "sites": [["Sr", "4c", 0, 0, 0], ["Sr", "16l", 0.1688, 0.6688, 0.1376], ["Au", "8h", 0.3763, 0.8763, 0], ["Bi", "4a", 0, 0, 0.25]], "relaxed_in": "r²SCAN", "starting_structure": "a calculated one, made by putting other elements into a structure from the Materials Project or the Crystallography Open Database and relaxing it with the learned potential PET-OMat"}, "values": {"filled_shells": {"Au 5d": {"electrons_per_atom": 9.8, "centre_eV": -4.78, "lower_mark_eV": -5.2, "upper_mark_eV": -4.3}, "Bi 6s": {"electrons_per_atom": 1.9, "centre_eV": -10.85, "lower_mark_eV": -10.9, "upper_mark_eV": -9.5}, "Bi 6p": {"electrons_per_atom": 4.9, "centre_eV": -2.4, "lower_mark_eV": -3.0, "upper_mark_eV": -1.1}}, "states_at_the_fermi_level_per_eV_per_atom": 0.46, "mean_states_per_eV_per_atom_in_ranges_from_the_fermi_level": {"−1.5 to 0 eV": 0.41, "−0.3 to 0 eV": 0.41, "0 to 0.3 eV": 0.8, "0 to 1.5 eV": 0.86}, "shares_at_the_fermi_level_percent": {"Sr 4d": 67, "Bi 6p": 3, "Au 5d": 1, "the rest": 27}, "states_at_the_fermi_level_per_eV_per_atom_of_its_element": {"Sr 4d": 0.5, "Au 5d": 0.028, "Bi 6s": 0.005, "Bi 6p": 0.13}}, "ground_state": {"method": "r²SCAN", "program": "our DFT code", "energy_above_hull_meV_per_atom": 23, "magnetic_order": "ferromagnetic"}, "notes_on_the_results": {"notes": ["Within 1.5 eV of the Fermi level the density of states, per eV and atom and averaged over about 0.1 eV, is highest (1.40) at +1.40 eV. Within 1.5 eV of the Fermi level it is lowest (0.032) at the lower end of that range.", "The remaining notes are on the crystal's structure and ground state.", "DFT often gives a metal weak moments that the real one lacks, so this one's may not be real."]}, "run_times": {"this_property": ["Our DFT code, r²SCAN single point with density of states, 2 runs (16 atoms, 5×5×5 k-mesh, 9×9×9 k-mesh for the density of states, spin-polarised): 64 to 90 s each on 16 vCPUs (AMD EPYC).", "Of these, the runs added for the analysis of the shells (methods run: r²SCAN) used 17 vCPU-minutes.", "Of these, the runs added for the analysis of the Fermi level (methods run: r²SCAN) used 24 vCPU-minutes.", "A calculation may also rest on runs that weren't added for it."]}}